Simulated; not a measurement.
{"formula": "SrOsO3", "space_group": "C2/m", "property": "magnetic ordering temperature, exchange couplings and magnons", "method": {"name": "r²SCAN linear response, with a classical Monte Carlo", "program": "The DFT code and UppASD 6.0.2", "known_error": "On insulators it came within a fifth of the measured ordering temperature for 10 of 16 in our first test, but within a quarter for only 3 of 11 in a second, where it gave 0.5 to 5 times the measured one."}, "notes": ["These values belong to the calculated collinear order, which may well not be the real one, and another order would have others.", "The spins are turned slightly, with all the electrons free to relax, and the energy is mapped on E = −Σ J e·e over pairs of unit vectors, so a positive J favours parallel spins.", "The response is on a k-mesh of 64 points, with 212 empty bands and a smearing of 0.05 eV.", "Moments on 4d and 5d elements, here Os, often shrink when they're turned far, which this model leaves out. Of the insulators on which we first tested this response against measurement, only one had such spins.", "The model leaves out anisotropy, which can hold a collinear order against a small gain.", "The Curie–Weiss temperature is much rougher than an ordering temperature, and can have the wrong sign where couplings compete.", "A coupling's neighbours are the number of such pairs that an atom of its first site has, on average.", "With the same couplings, quantum spins S would have mean-field and Curie–Weiss temperatures (S + 1)/S times as large as these classical ones.", "An element's sites are numbered as they come in the structure.", "The values leave out spin–orbit coupling.", "The remaining notes are on the crystal's structure and ground state.", "The magnetic orders were compared without spin–orbit coupling, which is strong on Os, and can change which is lowest.", "r²SCAN can choose the wrong magnetic order, or give one to a crystal that really has none."], "caution": "Some of these results are doubtful; see the notes after them.", "values": {"neel_temperature_K": 52, "mean_field_temperature_K": 436, "curie_weiss_temperature_K": -370, "model_keeps_the_order": false, "magnon_bandwidth_meV": null, "mean_spins_with_what_they_induce_μB": {"Os": 0.99}, "chief_couplings": [{"pair": "Os–Os", "distance_Å": 2.22, "neighbours": 1, "spins": "opposed", "J_meV": -96.0}, {"pair": "Os–Os", "distance_Å": 3.12, "neighbours": 1, "spins": "opposed", "J_meV": -4.2}, {"pair": "Os–Os", "distance_Å": 4.23, "neighbours": 2, "spins": "parallel", "J_meV": 4.4}, {"pair": "Os–Os", "distance_Å": 6.3, "neighbours": 2, "spins": "half opposed", "J_meV": -1.2}]}, "structure": {"cell": {"a": 12.936, "b": 5.755, "c": 4.235, "beta": 103.35}, "sites": [["Sr", "4i", 0.1635, 0, 0.2053], ["Os", "4i", 0.4369, 0, 0.2723], ["O", "4g", 0, 0.2832, 0], ["O", "8j", 0.1603, 0.2683, 0.6931]], "relaxed_in": "r²SCAN", "starting_structure": "a calculated one from the Alexandria database"}, "ground_state": {"method": "r²SCAN", "program": "dft", "energy_above_hull_meV_per_atom": 2, "magnetic_order": "antiferromagnetic"}, "notes_on_the_results": {"notes": ["In this calculation it is an insulator. The moment on O2 (0.13 μB) counts as induced, and not as a spin.", "All of one atom's couplings add up to: Os +112 meV. In such a sum each counts as positive where it favours this order. The model fades them out between 7 and 14 Å, and each sum is of the faded ones, though the chief couplings are given whole. In the model, parallel spins lie 104 meV per spin above this order, with the structure held.", "Cooled in UppASD, the model ends in a spiral or canted state, 0.40 meV per spin below this order. That gain is 0.7% of the cooled state's energy. In that state the Os–Os pairs at 5.64 Å that are parallel in this order have a mean cosine of −0.39, and the Os–Os pairs at 6.30 Å that are parallel in this order have a mean cosine of −0.39.", "In a classical Monte Carlo (UppASD) the cooled state orders at 52 K, against 436 K in mean field. That state isn't the collinear order that was calculated, but is nearly level with it and has no net moment either, so its temperatures are taken for the crystal's.", "The remaining notes are on the crystal's structure and ground state.", "Without a U, the gap in r²SCAN of a compound with moments on an open d shell can be several times too narrow."]}, "run_times": {"this_property": ["r²SCAN single point (20 atoms, 60 k-points, spin-polarised, light settings): 11 s on 16 vCPUs (Intel Xeon).", "r²SCAN single point with exchange couplings (20 atoms, 64 k-points, spin-polarised): 14 min on 16 vCPUs (Intel Xeon).", "UppASD, classical Heisenberg Monte Carlo temperature scan with the model's ground state (4 spins and 300 couplings per cell, supercells of some thousands of spins): 92 s on 16 vCPUs (AMD EPYC).", "Together these used 4.1 vCPU-hours."]}}